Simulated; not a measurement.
{"formula": "Cs2RbIrCl6", "space_group": "Fm-3m", "property": "Bader charges", "method": {"name": "r²SCAN+rVV10, with Bader's analysis of the density", "program": "our DFT code", "known_error": "In our tests on over 100 crystals, our DFT code's and VASP's mean charges of an element differed by 0.01 e in the median, and by about 0.3 e at most, in perchlorates, where our DFT code's match a calculation with all the electrons."}, "notes": ["A Bader charge is not an oxidation state: in a salt it's usually smaller, and in an alloy it also counts how the atoms share the space.", "Our own script averages the atoms' charges, and gives any maximum of the density on a bond between two like atoms of a non-metal or metalloid to those atoms.", "The values leave out spin–orbit coupling.", "The remaining notes are on the crystal's structure and ground state.", "In our tests on compounds of Rh, Ir, Pd, Pt or Au with oxygen or a halogen, the gap in r²SCAN+rVV10 was typically 30 to 50% narrower than HSE06's, which may itself be too wide.", "With spin–orbit coupling a gap in r²SCAN+rVV10 is usually too narrow, so it needn't be nearer the real one than the gap without."], "values": {"mean_charges_e": {"Cs": 0.88, "Rb": 0.85, "Ir": 1.08, "Cl": -0.61}, "mean_basin_volumes_Å3": {"Cs": 40.2, "Rb": 24.5, "Ir": 14.7, "Cl": 31.5}}, "structure": {"cell": {"a": 10.725}, "sites": [["Cs", "8c", 0.25, 0.25, 0.25], ["Rb", "4a", 0, 0, 0], ["Ir", "4b", 0.5, 0.5, 0.5], ["Cl", "24e", 0.2812, 0, 0]], "relaxed_in": "r²SCAN+rVV10", "starting_structure": "a calculated one from the Alexandria database"}, "ground_state": {"method": "r²SCAN+rVV10", "program": "our DFT code", "energy_above_hull_meV_per_atom": 8, "magnetic_order": "none"}, "run_times": {"this_property": ["Our DFT code, r²SCAN+rVV10 single point with Bader charges (10 atoms, 5×5×5 k-mesh): 18 s on 4 vCPUs (Intel Xeon)."]}}